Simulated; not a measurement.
{"formula": "CaAuIn2", "space_group": "Cmcm", "property": "electron–phonon coupling and superconductivity", "method": {"name": "Harmonic phonons and their coupling to the electrons by linear response in r²SCAN, without spin–orbit coupling, and then the isotropic Eliashberg equations, with an assumed μ* of 0.13, the conventional value (arXiv:cond-mat/9604124), which we take at the phonons' root mean square energy", "program": "dft", "known_error": "In our tests on 39 superconductors it gave 0.3 to 5.5 times the measured transition temperature, and typically 1.3 times, on 20 its λ was typically 1.5 times the value inferred from experiment, and a few metals that hardly superconduct, or don't, got transitions of up to 12 K."}, "notes": ["The mesh of phonons stands for a supercell 13 Å wide. The electrons' smearing of 0.4 eV, with which the phonons were calculated, can hide a weak charge-density wave. For the sums over the Fermi surface, the phonons and their coupling were interpolated onto a much denser mesh.", "With an eighth of the points on the mesh for the Fermi surface, λ comes out within 1%. The full mesh's density of states is within 3% of the converged one. The phonons' own mesh wasn't refined. At q = (0, 0, 0.5), q = (0, 1, 0.5) and q = (0.5, 0.5, 0) in the reciprocal axes of the cell that is given, where a distortion would double the primitive cell, the phonons are merely interpolated, so an instability there could be missed.", "Spin–orbit coupling is left out, which may matter with Au.", "A transition temperature of zero means that none was found down to 0.1 K."], "structure": {"cell": {"a": 4.581, "b": 10.864, "c": 7.6}, "sites": [["Ca", "4c", 0, 0.0749, 0.25], ["Au", "4c", 0, 0.7888, 0.25], ["In", "8f", 0, 0.3645, 0.0509]], "relaxed_in": "r²SCAN", "starting_structure": "a measured one from the Crystallography Open Database"}, "values": {"electron_phonon_coupling_lambda": 0.28, "lambda_by_the_element_that_moves": {"Ca": 0.05, "Au": 0.09, "In": 0.14}, "three_lowest_branches_share_of_lambda_percent": 31, "most_strongly_coupled_share_of_the_zone_that_gives_half_of_lambda_percent": 45, "superconducting_temperature_K": 0.0, "superconducting_temperature_at_other_mu_star_K": {"0.10": 0, "0.16": 0}, "superconducting_temperature_anisotropic_K": 0.0, "sommerfeld_coefficient_with_phonon_enhancement_mJ_per_K2_per_mol_of_formula_units": 3.4, "states_of_both_spins_at_fermi_level_per_eV_per_atom": 0.28, "plasma_energy_eV": 4.6, "root_mean_square_fermi_speed_1e6_m_per_s": 0.82, "coupling_weighted_logarithmic_mean_phonon_energy_meV": 9.5, "coupling_weighted_root_mean_square_phonon_energy_meV": 12, "lambda_times_mean_square_phonon_energy_meV2": 42, "phonon_energy_below_which_half_of_lambda_lies_meV": 10, "highest_phonon_energy_meV": 23}, "ground_state": {"method": "r²SCAN", "program": "dft", "energy_above_hull_meV_per_atom": 0, "magnetic_order": "none"}, "run_times": {"this_property": ["r²SCAN single point, 2 runs (8 atoms): 8 s (75 k-points) and 12 s (540 k-points) on 4 vCPUs.", "r²SCAN relaxation (8 atoms, 240 k-points, 2 steps): 27 s on 4 vCPUs (Intel Xeon Platinum 8259CL).", "r²SCAN DFPT electron–phonon coupling with its ground state, Boltzmann resistivity and Eliashberg equations (8 atoms, 324 k-points, 12-point q-mesh, 2,592-point fine k- and q-mesh): 87 min on 60 vCPUs (Intel Xeon).", "Together these used 87 vCPU-hours."]}}